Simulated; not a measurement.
{"formula": "Nb6CoGa", "space_group": "Pm-3", "property": "Bader charges", "method": {"name": "r²SCAN, with Bader's analysis of the density", "program": "our DFT code", "known_error": "In our tests on over 100 crystals, our DFT code's and VASP's mean charges of an element differed by 0.01 e in the median, and by about 0.3 e at most, in perchlorates, where our DFT code's match a calculation with all the electrons."}, "notes": ["A Bader charge is not an oxidation state: in a salt it's usually smaller, and in an alloy it also counts how the atoms share the space.", "Our own script averages the atoms' charges, and gives any maximum of the density on a bond between two like atoms of a non-metal or metalloid to those atoms.", "Electrons between the atoms, as in an electride, count as an atom's unless the density has a maximum there.", "The remaining notes are on the crystal's structure and ground state.", "r²SCAN puts the magnetic metals Cr, Fe and Co too low in energy beside many of their compounds, so one that has been made can seem unstable, most of all where that element is among its competing phases.", "r²SCAN can give a metal moments that are too large, or that the real one lacks, and can choose the wrong order."], "caution": "The crystal's structure or ground state is in some doubt; see the notes after the results.", "structure": {"cell": {"a": 5.116}, "sites": [["Nb", "6f", 0.2439, 0, 0.5], ["Co", "1a", 0, 0, 0], ["Ga", "1b", 0.5, 0.5, 0.5]], "relaxed_in": "r²SCAN", "starting_structure": "a calculated one from the Alexandria database"}, "values": {"mean_charges_e": {"Nb": 0.33, "Co": -1.04, "Ga": -0.96}, "mean_basin_volumes_Å3": {"Nb": 16.6, "Co": 16.4, "Ga": 17.7}}, "ground_state": {"method": "r²SCAN", "program": "our DFT code", "energy_above_hull_meV_per_atom": 47, "magnetic_order": "antiferromagnetic", "kind_of_order_is_decided_in_this_method": false}, "notes_on_the_results": {"notes": ["The remaining notes are on the crystal's structure and ground state.", "The magnetic order is undecided, since the lowest states are too close to rank with confidence.", "In its magnetic order, a distortion strains the crystal by up to 0.3%, which is averaged out in the structure that is given."]}, "run_times": {"this_property": ["Our DFT code, r²SCAN single point with Bader charges (32 atoms, 256 k-points, spin-polarised): 5.6 min on 16 vCPUs (AMD EPYC)."]}}